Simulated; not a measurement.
{"formula": "Ba4TiRu3O12", "space_group": "R-3m", "property": "Mössbauer parameters", "of": {"nucleus": "99Ru"}, "method": {"name": "r²SCAN", "program": "dft", "known_error": "In our tests its isomer shifts missed 11 measured ones by 0.06 mm/s on average, of a range of 1.9."}, "notes": ["The parameters are for atoms at rest. Velocities are for the γ ray of 89.4 keV. The coupling is eQVzz, for the excited level's tabulated quadrupole moment Q of +231 mb (Stone, IAEA, INDC(NDS)-0833, 2021). A site's number counts its element's sites in the structure's order.", "The hyperfine field rests on the calculated magnetic order, leaves out its orbital and dipolar parts, which can be as large, and isn't given as a value. In our tests on two oxides, with parallel spins, it was 0.9 and 2.9 times the measured one.", "The isomer shift is against Ru metal, from the density at the nucleus by a straight line that is fitted to the measured shifts of 11 sites. Four of those are complex ions, which we calculated in salts of our own choice. We haven't compared this nucleus's calculated couplings with measured ones.", "The gradients are those of the magnetic state, whose order, uneven filling of the orbitals or slight distortion can give a site a gradient or an asymmetry that the structure's symmetry forbids.", "The gradient at Ru depends on how its open d shell is filled, which spin–orbit coupling, left out here, can change. In our tests on four salts of Fe with nearly degenerate d orbitals, the splittings were mostly 1.6 to 3 times too large.", "The remaining notes are on the crystal's structure and ground state.", "r²SCAN can choose the wrong magnetic order, or give one to a crystal that really has none."], "caution": "The crystal's structure or ground state is in some doubt; see the notes after the results.", "values": {"sites": {"Ru1": {"isomer_shift_mm_per_s": -0.34, "quadrupole_coupling_mm_per_s": 0.74, "Vzz_1e21_V_per_m2": 9.52, "asymmetry": 0, "Vzz_axis": "along c", "contact_hyperfine_field_T": null}, "Ru2": {"isomer_shift_mm_per_s": -0.21, "quadrupole_coupling_mm_per_s": -0.34, "Vzz_1e21_V_per_m2": -4.37, "asymmetry": 0, "Vzz_axis": "along c", "contact_hyperfine_field_T": null}}, "mean_isomer_shift_mm_per_s": -0.25}, "structure": {"cell": {"a": 5.729, "c": 28.514}, "sites": [["Ba", "6c", 0, 0, 0.1262], ["Ba", "6c", 0, 0, 0.289], ["Ti", "3a", 0, 0, 0], ["Ru", "3b", 0, 0, 0.5], ["Ru", "6c", 0, 0, 0.4109], ["O", "18h", 0.1556, 0.8444, 0.4547], ["O", "18h", 0.1645, 0.8355, 0.0391]], "relaxed_in": "r²SCAN", "starting_structure": "a guess, made by putting other elements into another crystal's structure, and relaxing or resizing it with learned potentials"}, "ground_state": {"method": "r²SCAN", "program": "dft", "energy_above_hull_meV_per_atom": 3, "magnetic_order": "antiferromagnetic"}, "notes_on_the_results": {"notes": ["At Ru1 the calculation gives a contact hyperfine field of zero.", "At Ru2 the calculation gives a contact hyperfine field of size 30.2 T.", "By Löwdin's projections, Ru1's d orbitals hold 6.48 electrons, and dxy + dx²−y² − (dxz + dyz)/2 − dz² is +0.41, with z along the axis of Vzz; Ru2's d orbitals hold 6.23 electrons, and dxy + dx²−y² − (dxz + dyz)/2 − dz² is −0.11, with z along the axis of Vzz. These counts move charge from anions to cations, so they compare only between sites with like neighbours, and to about 0.03 electron. A positive imbalance makes Vzz more positive, but uneven p orbitals, which aren't counted, often outweigh it.", "The remaining notes are on the crystal's structure and ground state.", "Without a U, the gap in r²SCAN of a compound with moments on an open d shell can be several times too narrow.", "The ground state leaves out spin–orbit coupling, which is strong on Ru, and can change or remove the moments, and with them the order and any gap."]}, "run_times": {"this_property": ["r²SCAN single point with electric field gradients (20 atoms, 196 k-points, spin-polarised): 32 s on 16 vCPUs (AMD EPYC).", "r²SCAN single point (20 atoms, 196 k-points, spin-polarised): 37 s on 16 vCPUs (AMD EPYC).", "Together these used 18 vCPU-minutes."]}}